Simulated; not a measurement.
{"formula": "Si", "space_group": "Fd-3m", "property": "Bader charges", "method": {"name": "r²SCAN, with Bader's analysis of the density", "program": "our DFT code", "known_error": "In our tests on over 100 crystals, our DFT code's and VASP's mean charges of an element differed by 0.01 e in the median, and by about 0.3 e at most, in perchlorates, where our DFT code's match a calculation with all the electrons."}, "notes": ["A Bader charge is not an oxidation state: in a salt it's usually smaller, and in an alloy it also counts how the atoms share the space.", "Our own script averages the atoms' charges, and gives any maximum of the density on a bond between two like atoms of a non-metal or metalloid to those atoms.", "The remaining notes are on the crystal's structure and ground state.", "A crystal with this formula and space group has been made, but this one began from another, predicted structure, and needn't have the same arrangement of atoms.", "The gap in r²SCAN is typically 20 to 30% too narrow, by our tests."], "structure": {"origin_choice": 2, "cell": {"a": 14.684}, "sites": [["Si", "8a", 0.125, 0.125, 0.125], ["Si", "32e", 0.217, 0.217, 0.217], ["Si", "96g", 0.0675, 0.0675, 0.3705]], "relaxed_in": "r²SCAN", "starting_structure": "a calculated one from the Open Quantum Materials Database"}, "values": {"mean_charges_e": {"Si": 0.0}, "mean_basin_volumes_Å3": {"Si": 22.0}}, "ground_state": {"method": "r²SCAN", "program": "our DFT code", "energy_above_hull_meV_per_atom": 82, "magnetic_order": "none"}, "notes_on_the_results": {"notes": ["The basins leave out 5% of the cell, where the density is under 0.001 electrons per bohr³.", "The remaining notes are on the crystal's structure and ground state.", "Another structure of this formula, a measured one (COD 4104917) in space group Fd-3m too but with its atoms arranged differently, lies 82 meV per atom below the crystal."]}, "run_times": {"this_property": ["Our DFT code, r²SCAN single point with Bader charges (34 atoms, 4×4×4 k-mesh): 41 s on 4 vCPUs (AMD EPYC)."]}}